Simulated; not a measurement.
{"formula": "AcH2F6", "space_group": "C2/m", "property": "refractive index and optical absorption", "method": {"name": "r²SCAN by independent particles, moved to HSE06's gap, without excitons, local fields, phonons or spin–orbit coupling", "program": "dft", "known_error": "We have no test on magnets, and in our tests on 54 other crystals with direct gaps over 1.2 eV, it missed the refractive index measured below the gap by 3% on average."}, "notes": ["In a magnet one shift for all transitions is crude, and those within an ion's own shell, which colour many such crystals, are missing.", "Spin–orbit coupling, which is left out, narrows the band gap by an estimated 0.06 eV, and may move the onsets by as much.", "The onsets share the error of HSE06's gap. We have no test on such magnets, and in our tests on 44 magnetic insulators of 3d metals HSE06 missed the measured gap by 0.7 eV on average.", "Coordinates of k are in the reciprocal axes of the conventional cell.", "The remaining notes are on the crystal's structure and ground state.", "Where the moments lie on non-metals, the gap in r²SCAN can be far narrower than a hybrid functional's.", "r²SCAN can choose the wrong magnetic order, or give one to a crystal that really has none."], "caution": "The crystal's structure or ground state is in some doubt; see the notes after the results.", "structure": {"cell": {"a": 11.387, "b": 4.494, "c": 4.905, "beta": 115.19}, "sites": [["Ac", "2a", 0, 0, 0], ["H", "4i", 0.3201, 0, 0.1827], ["F", "4i", 0.0937, 0, 0.5803], ["F", "4i", 0.2463, 0, 0.2508], ["F", "4i", 0.413, 0, 0.0969]], "relaxed_in": "r²SCAN", "starting_structure": "a calculated one from the Alexandria database"}, "values": {"refractive_index_at_long_wavelengths": 1.51, "electronic_permittivity": 2.27, "refractive_index_at_589_nm": 1.52, "refractive_index_at_589_nm_by_polarisation": {"along b": 1.44, "at 12° from c": 1.45, "at 13° from a": 1.67}, "birefringence_at_long_wavelengths": 0.201, "birefringence_at_589_nm": 0.228, "abbe_number": 36, "onset_of_direct_absorption_at_1_per_μm_eV": 4.23, "onset_above_band_gap_eV": 0.19, "onset_of_direct_absorption_at_10_per_μm_eV": 4.5, "direct_absorption_at_589_nm_per_μm": 0, "efficiency_of_an_ideal_solar_cell_0.5_μm_thick_by_direct_absorption_percent": 0.0}, "ground_state": {"method": "r²SCAN", "program": "dft", "energy_above_hull_meV_per_atom": 88, "magnetic_order": "ferromagnetic", "kind_of_order_is_decided_in_this_method": false}, "notes_on_the_results": {"notes": ["Every transition is moved up by 1.95 eV, which makes the least direct gap 4.12 eV, as in HSE06. The band gap in HSE06 is 4.04 eV, and without phonons nothing is absorbed between the two.", "The transition across r²SCAN's least direct gap, at the zone-boundary point k = (0, 0, 0.5), is weak: its Kane energy 2|p|²/m is 0.01 eV, as a mean over polarisations. No transition at that point up to 3.0 eV higher has a mean Kane energy of 1 eV.", "Some polarisation reaches 1 per μm at 4.15 eV, and at 4.41 eV all of them do, a spread of 0.27 eV. The first polarisation lies along b and the last perpendicular to the ab plane, 90° apart.", "Up to 11 eV, the mean ε₂, smoothed by 0.1 eV, has peaks of 0.61 at 4.6 eV, 1.3 at 5.3 eV and 1.4 at 6.2 eV.", "The remaining notes are on the crystal's structure and ground state.", "The magnetic order is undecided, since the lowest states are too close to rank with confidence.", "The gap depends on the order: in r²SCAN and on the same k-points, another state, with opposed spins and no net moment, has a gap that is 0.14 eV wider."]}, "run_times": {"this_property": ["HSE06 single point with band energies (9 atoms, 60 k-points, bands at 4 k-points, spin-polarised): 21 s on 16 vCPUs (Intel Xeon).", "r²SCAN single point with independent-particle optics, 2 runs (9 atoms, 384 k-points, spin-polarised): 22 s (1 k-point for the optics, 26 empty bands) and 2.3 min (38 empty bands, k·p interpolation between the k-points) on 16 vCPUs (Intel Xeon).", "Together these used 49 vCPU-minutes."]}}